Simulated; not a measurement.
{"property": "capture of carriers at a defect's level", "host": "β-Si₃N₄", "formula": "Si3N4", "space_group": "P6_3/m", "defect": "B on a site of Si next to Mg on a site of Si", "symbol": "B_Si–Mg_Si", "level": "(-1/-2)", "series": ["Capture at the levels of B_Si–Mg_Si in β-Si₃N₄", "Capture at the (-1/-2) level of B_Si in β-Si₃N₄, alone and with a neighbouring defect", "Capture at the (-1/-2) level of Mg_Si in β-Si₃N₄, alone and with a neighbouring defect"], "method": "Every value is calculated by DFT, and not measured, in our plane-wave PAW DFT code. Each is under its method's name: the screened hybrid HSE06; DD-r²SCAN, which is r²SCAN with a share of 1/ε∞ = 0.248 of unscreened exact exchange; the middle-range hybrid HISS; or plain r²SCAN, whose gap is too narrow. The cell has 168 sites, on r²SCAN's lattice, with one mean-value k-point and smooth cutoffs centred on 480 eV (HSE06 and HISS) and 510 eV (DD-r²SCAN and r²SCAN). Each charge's start came from a search of many sites, shapes and spins in r²SCAN and HSE06, on an earlier build. HSE06 relaxed those starts. To find two states that a downhill path joins, one charge's structure is then given the other charge and relaxed. Each method relaxed both states at those spins, and followed each along the line through the minima, with closed shells kept unpolarised. Lower electronic states were searched for at both minima's structures, and not at the other points. The points take a looser SCF tolerance than the default, which moved a test's energy by under 0.2 meV. Where the carrier leaves its orbital on the defect, the difference of the two curves is extended as a straight line. Levels have Kumagai and Oba's correction (Phys. Rev. B 89, 195205), and count from that method's own band edges. The ions beyond the cell are added, as a second vibration that a point charge displaces, to the relaxation energies, Huang–Rhys factors, light, barriers and cross-sections. Cross-sections follow Alkauskas, Yan and Van de Walle (Phys. Rev. B 90, 075202), on each method's anharmonic curves. All take HSE06's electron–phonon coupling with the bands within 26 meV of the edge, uncorrected for the cell's charge, and a point charge's Sommerfeld factor at HSE06's harmonic mean mass. That analysis is by our own code. There is no spin–orbit coupling, dispersion term, vibrational entropy or narrowing of the gap by vibrations.", "lab_check": {"result": "This kind missed most of the marks that were set before it was compared with measurements. Only its levels passed. The figures are HSE06's, mostly for Si, Ge and GaN, and no gate oxide or silicon nitride was checked.", "levels": "Passed in HSE06 and DD-r²SCAN, and missed in the other two. 55 of 57 were found, and missed by 0.13 eV on average (10% of the gap), and by up to 0.67. DD-r²SCAN's missed by 0.13, HISS's by 0.18 and r²SCAN's by 0.28. Differences within a host missed by 0.14 eV, which is 90% of their mean size, though those over 0.2 eV had the right sign in 93% of pairs. The only three in oxides (Ga₂O₃ and ZnO) were all about 0.4 eV too shallow (34 to 71% of their depth). HSE06's gaps of GaN and AlN are 8% too narrow, and the other hybrids' 5 to 16% too wide. Oxides' gaps may be further off.", "relaxation_energies": "Missed. 20 were too large by 0.17 eV on average (53% of the measured mean), as an offset and not a factor, and the other hybrids' were larger still. In GaN about 0.07 eV of that comes from how the measured ones are defined. Changes within a host were good to 28%, and those over 0.1 eV had the right sign in 96% of pairs. Ten phonon energies were 37% too low, largely as they leave out the ions beyond the cell.", "light": "Missed. All 16 energies were too low, by 0.45 eV on average (17%; DD-r²SCAN's missed by 12% and HISS's by 11%) and by up to 1.3 in ZnO, though changes over 0.2 eV within a host all had the right sign. Ten widths in GaN were within 11% on average, but their order was unreliable.", "cross_sections": "Missed badly. 30 of 44 got a value. The 16 that release under three times their relaxation energy were off by a median factor of 10, and by up to 10⁵. The other 14 were off by a median factor of about 6,000, and by up to 10¹⁰ or more, nearly all too low, as were all 7 at attractive centres.", "barriers": "Missed. The cross-sections' own had a value for only 11, which missed by 0.02 eV on average, or as much as their size. Of the 16 classical barriers on the curves, 8 were under 0.1 eV, and the rest were 0.12 to 2.3 eV. So a high barrier or a small cross-section here doesn't show that the real capture is slow."}, "known_error": "A random sample, of 69 levels of 25 defects, was repeated in HSE06 in a cell about twice as large, at one k-point. In gaps over 2 eV the levels moved by 0.3% of the gap on average, the relaxation energies by 1.5% of their mean and the barriers by 5% of theirs. In narrower gaps those were 1.3%, 7% and 27%, the last mostly in a few cases. Cross-sections typically moved under twofold, but at worst by over 10⁵ (in Ge). By the later, fuller set of those repeats, about one in nine distances between the minima, and one in seven Huang–Rhys factors, moved by 10% or more. Searching 26 crossings in all coordinates changed their barriers by about 20% of their mean, and lowered 5 by over 0.1 eV. In a small cell, VASP's HSE06 repeated 172 sums of the two relaxation energies to 0.3% of their mean in the wider gaps, and to 0.5% in the narrower. In one more it ended in another electronic state, and was 55% higher. A barrier that rests on an extended curve is rough. Searching 61 defects again, with three times the random moves, found a lower state at 7 of their 183 stable charges (4%).", "definitions": "Q is the mass-weighted distance along the straight line from the higher charge's minimum (x = 0) to the lower's (x = 1). A charge's relaxation energy is its energy at the other's structure above its own minimum. Its phonon energy is from the cell's curvature along Q about that minimum, and its Huang–Rhys factor counts the phonons in its relaxation. A barrier on the curves is the least classical energy at which the two states meet, with the carrier at its band's edge. Tunnelling or a crossing off the line can make a real activation energy far lower, and a repulsive centre's field adds to it. Marcus's is (released − λ)²/4λ, for the mean relaxation energy λ, where the two are within twofold. A capture is inverted if it releases more than the final charge's relaxation energy. Light's energies are vertical ones, between the level and that band's edge. They're given where they lie in the gap and both charges keep the carrier on the defect, and don't show that it glows. A width is at half height, for a Gaussian. It takes one vibration along the line for all those in the cell, and so is narrower than they would give wherever soft and stiff ones both take part. A cross-section is for direct capture by many phonons alone, into one final structure, and is the coefficient over √(3kT/m), with the density-of-states mass. It leaves out capture through excited or hydrogen-like states, other vibrations, Auger capture and light, so a real one can be far larger. The carrier is taken to be in its band, though many oxides trap holes by themselves. A host's atom between the sites, with an empty site beside it, has sometimes just swung aside by about 1 Å, with its bonds whole. A small v is a vacancy.", "notes_with_values_in_HSE06_unless_they_name_another_method": ["Some of these results are doubtful; see the notes after them."], "band_gap_eV": {"HSE06": 5.77, "DD-r²SCAN": 6.95, "HISS": 6.62, "r²SCAN": 4.99}, "level_above_valence_band_eV": {"HSE06": 1.0, "DD-r²SCAN": 1.56, "HISS": 1.45, "r²SCAN": 0.73}, "distance_between_the_minima_u½Å": {"HSE06": 1.15, "DD-r²SCAN": 1.24, "HISS": 1.26, "r²SCAN": 0.34}, "longest_move_of_an_atom_Å": {"HSE06": 0.13, "DD-r²SCAN": 0.14, "HISS": 0.15, "r²SCAN": 0.03}, "part_of_each_relaxation_energy_from_ions_beyond_the_cell_eV": 0.21, "states": [{"charge": -1, "net_spin_μB": 2, "structure_in_HSE06": "One B lies on a 4-fold site of Si, with 4 N at 1.56 to 1.64 Å. One Mg lies on a 4-fold site of Si, with 4 N at 1.92 to 2.09 Å. Those two atoms are 2.89 Å apart.", "relaxation_is_a_rough_one_from_an_extended_curve_in": "HSE06, DD-r²SCAN and HISS", "relaxation_energy_eV": {"HSE06": 0.42, "DD-r²SCAN": 0.71, "HISS": 0.89, "r²SCAN": 0.26}, "phonon_energy_meV": {"HSE06": 48, "DD-r²SCAN": 58, "HISS": 60, "r²SCAN": 61}, "Huang_Rhys_factor": {"HSE06": 6.0, "DD-r²SCAN": 10.0, "HISS": 13.0, "r²SCAN": 2.4}}, {"charge": -2, "net_spin_μB": 1, "structure_in_HSE06": "One B lies on a 4-fold site of Si, with 4 N at 1.56 to 1.63 Å. One Mg lies on a 4-fold site of Si, with 4 N at 1.93 to 2.00 Å. Those two atoms are 3.00 Å apart.", "relaxation_energy_eV": {"HSE06": 0.82, "DD-r²SCAN": 0.98, "HISS": 1.04, "r²SCAN": 0.28}, "phonon_energy_meV": {"HSE06": 65, "DD-r²SCAN": 68, "HISS": 70, "r²SCAN": 70}, "Huang_Rhys_factor": {"HSE06": 11.0, "DD-r²SCAN": 13.0, "HISS": 14.0, "r²SCAN": 2.6}}], "electron_capture": {"reaction": "B_Si–Mg_Si(-1) + e⁻ → B_Si–Mg_Si(-2)", "centre": "repulsive", "energy_released_eV": {"HSE06": 4.77, "DD-r²SCAN": 5.39, "HISS": 5.18, "r²SCAN": 4.25}, "barrier_rests_on_an_extended_curve_in": "HSE06, DD-r²SCAN, HISS and r²SCAN", "barrier_on_the_curves_eV": {"HSE06": "over 2.5", "DD-r²SCAN": "over 2.5", "HISS": "over 2.5", "r²SCAN": "over 2.5"}, "Marcus's_barrier_eV": {"HSE06": "over 2.5", "DD-r²SCAN": "over 2.5", "HISS": "over 2.5", "r²SCAN": "over 2.5"}, "emitted_light_eV": {"HSE06": 3.95, "DD-r²SCAN": 4.41, "HISS": 4.13, "r²SCAN": 3.98}, "its_width_at_0_K_eV": {"HSE06": 0.63, "DD-r²SCAN": 0.66, "HISS": 0.68, "r²SCAN": 0.42}, "absorbed_light_that_frees_the_carrier_eV": {"r²SCAN": 4.51}, "doubts_on_the_cross_section": "In HSE06 the capture releases over three times its relaxation energy, where one vibration gives far too little, and other routes usually take over. The coupling along the line is very weak, as it is where symmetry forbids it, so other vibrations, or a band just past the edge, may carry the capture.", "direct_multiphonon_cross_section_at_300_K_cm²": {"HSE06": "under 1e-24", "DD-r²SCAN": "under 1e-24", "HISS": "under 1e-24", "r²SCAN": "under 1e-24"}, "in_HSE06": {"coupling_eV_per_u½Å": 0.0011, "coupling_taken_at": "B_Si–Mg_Si(-1)", "Sommerfeld_factor_at_300_K": 0.0019}}, "hole_capture": {"reaction": "B_Si–Mg_Si(-2) + h⁺ → B_Si–Mg_Si(-1)", "centre": "attractive", "energy_released_eV": {"HSE06": 1.0, "DD-r²SCAN": 1.56, "HISS": 1.45, "r²SCAN": 0.73}, "barrier_rests_on_an_extended_curve_in": "HSE06, DD-r²SCAN, HISS and r²SCAN", "barrier_on_the_curves_eV": {"HSE06": "0.1 to 0.3, by where the extension begins", "DD-r²SCAN": "0.2 to 0.4, by where the extension begins"}, "Marcus's_barrier_eV": {"HSE06": 0.06, "DD-r²SCAN": 0.15, "HISS": 0.06, "r²SCAN": 0.2}, "emitted_light_eV": {"r²SCAN": 0.48}, "absorbed_light_that_frees_the_carrier_eV": {"HSE06": 1.82, "DD-r²SCAN": 2.54, "HISS": 2.49, "r²SCAN": 1.01}, "doubts_on_the_cross_section": "An attractive centre often captures much faster through its hydrogen-like states. A value over 4.2e-14 cm² passes what s-wave scattering allows at 300 K, so it only shows that the capture is very fast.", "direct_multiphonon_cross_section_at_300_K_cm²": {"HISS": 2.3e-12, "r²SCAN": 1.8e-13}, "in_HSE06": {"coupling_eV_per_u½Å": 0.3, "coupling_taken_at": "B_Si–Mg_Si(-1)", "Sommerfeld_factor_at_300_K": 41.0}}, "agreement_between_methods": {"the_level_lies": {"in the gap's lower half": "HSE06, DD-r²SCAN, HISS and r²SCAN"}, "the_lower_barrier_on_the_curves_is": {"the hole's": "HISS and r²SCAN"}, "the_electron's_capture_is": {"inverted": "HSE06, DD-r²SCAN, HISS and r²SCAN"}, "the_hole's_capture_is": {"inverted": "HSE06, DD-r²SCAN, HISS and r²SCAN"}, "range_of_λ_among_the_hybrids_as_percent_of_its_mean": 43}, "atoms_in_HSE06": {"orbital_that_takes_the_carrier": "By Löwdin's projections at x = 0.5 and one k-point, which can make like atoms differ, it has 44% on N7 (mostly p), 7% on N5 (mostly p) and 7% on N6 (mostly p), and 9% on the half of the atoms that is furthest from the defect.", "bonds_and_near_distances_that_change_most_Å_from_-1_to_-2": ["N7–Mg1 2.086 → 1.968", "N7–Si2 1.740 → 1.661", "Si1–N7 1.740 → 1.661", "N1–Mg1 1.965 → 2.004", "Si2–N9 1.730 → 1.759", "Si1–N8 1.729 → 1.758"], "columns": "atom | place at x = 0, in Å from the defect's middle | move to x = 1, in Å | moments at x = 0 and 1, in μB | Bader charges likewise", "nearest_atoms": ["B1 | -0.51 1.35 0.00 | 0.00 -0.02 0.00 | 0.02 0.02 | 2.26 2.26", "Mg1 | 0.51 -1.35 0.00 | 0.08 -0.10 0.00 | 0.03 0.02 | 1.70 1.70", "N1 | 0.84 0.58 0.00 | -0.01 -0.05 0.00 | 0.67 0.68 | -1.71 -1.70", "N2 | -0.53 2.18 1.36 | 0.01 0.00 0.00 | 0.04 0.03 | -2.31 -2.31", "N3 | -0.53 2.18 -1.36 | 0.01 0.00 0.00 | 0.04 0.03 | -2.31 -2.31", "N4 | -1.74 0.27 0.00 | -0.03 0.03 0.00 | 0.00 0.00 | -2.33 -2.33", "N5 | -0.17 -2.10 -1.64 | -0.05 0.06 -0.01 | 0.03 0.00 | -2.36 -2.39", "N6 | -0.17 -2.10 1.64 | -0.05 0.06 0.01 | 0.03 0.00 | -2.36 -2.39", "N7 | 2.42 -2.20 0.00 | -0.01 -0.02 0.00 | 0.62 0.00 | -1.81 -2.38", "Si1 | 3.16 -2.66 1.50 | -0.03 0.02 -0.07 | 0.04 0.00 | 3.19 3.19", "Si2 | 3.16 -2.66 -1.50 | -0.03 0.02 0.07 | 0.04 0.00 | 3.19 3.19", "N8 | 2.32 -2.19 2.94 | -0.01 -0.01 -0.02 | 0.00 0.00 | -2.40 -2.40", "N9 | 2.32 -2.19 -2.94 | -0.01 -0.01 0.02 | 0.00 0.00 | -2.40 -2.40"]}, "curves_in_HSE06": {"columns": "x | Q in u½Å | the cell's energy in eV above its own minimum, of B_Si–Mg_Si(-1) | of B_Si–Mg_Si(-2). Brackets mark a point that the curve leaves out, as one charge's electrons are changing their state there or before it, and a dash one that wasn't obtained.", "points": ["-2.45 | -2.82 | 2.593 | –", "-1.79 | -2.07 | 1.395 | –", "-1.19 | -1.37 | 0.605 | (2.466)", "-0.67 | -0.77 | 0.188 | 1.626", "0.00 | 0.00 | 0.000 | 0.613", "0.25 | 0.29 | 0.021 | 0.352", "0.50 | 0.58 | 0.070 | 0.160", "0.75 | 0.86 | 0.123 | 0.041", "1.00 | 1.15 | (0.178) | 0.000", "1.47 | 1.69 | (0.394) | 0.150", "1.93 | 2.22 | (0.877) | 0.615", "2.38 | 2.74 | (1.681) | 1.415", "2.84 | 3.27 | (2.881) | 2.618"]}, "host_crystal": {"primitive_cell_Å": ["0.0000 0.0000 -2.9061", "3.8027 -6.5865 0.0000", "-7.6055 0.0000 0.0000"], "supercell_matrix": [[0, 2, 1], [0, 1, -1], [-4, -1, 0]], "nearest_image_Å": 13.2, "means_over_directions_in_r²SCAN": {"optical_permittivity": 4.02, "static_permittivity": 7.75, "mean_longitudinal_optical_phonon_meV": 130}, "masses_of_one_band_and_valley_in_HSE06": {"electron": {"density_of_states": 0.71, "harmonic_mean": 0.47}, "hole": {"density_of_states": 1.0, "harmonic_mean": 0.96}}}, "notes_on_the_results": {"notes_with_values_in_HSE06_unless_they_name_another_method": ["This B_Si–Mg_Si(-1) lies 0.05 eV above the lowest that was found at that charge. The level between the two charges' lowest states is at 1.05 eV from the valence band's edge.", "B_Si–Mg_Si(-1) is never the lowest charge (a negative U), by at least 0.01 eV: 0 and -2 are equal at 1.07 eV from the valence band's edge.", "In the search for starts B_Si–Mg_Si(-1) had another spin within 0.1 eV, so its spin is undecided.", "When the lowest B_Si–Mg_Si(-1) was given an electron, it relaxed to a state 0.07 eV above the lowest B_Si–Mg_Si(-2)."]}, "run_times": ["HSE06 relaxation and search for lower electronic states in our DFT code, 4 runs (168 atoms): 18 to 33 s each on one H100.", "HSE06 in our DFT code: both charges' relaxations, the points of both curves, and the searches for lower electronic states (168 atoms): 185 s on one H100.", "HSE06 relaxation of the perfect supercell, and band edges in the primitive cell, in our DFT code (168 atoms): 27 s on one H200.", "HSE06 electron–phonon couplings with the band edges in our DFT code (168 atoms): 143 s on one H100.", "DD-r²SCAN in our DFT code: both charges' relaxations, the points of both curves, and the searches for lower electronic states (168 atoms): 208 s on one H100.", "DD-r²SCAN relaxation of the perfect supercell, and band edges in the primitive cell, in our DFT code (168 atoms): 17 s on one H200.", "HISS in our DFT code: both charges' relaxations, the points of both curves, and the searches for lower electronic states (168 atoms): 234 s on one H100.", "HISS relaxation of the perfect supercell, and band edges in the primitive cell, in our DFT code (168 atoms): 37 s on one H200.", "r²SCAN in our DFT code: both charges' relaxations, the points of both curves, and the searches for lower electronic states (168 atoms): 717 s on 32 vCPUs (AMD EPYC 9755).", "r²SCAN relaxation of the perfect supercell, and band edges in the primitive cell, in our DFT code (168 atoms): 12 s on 32 vCPUs (AMD EPYC)."]}